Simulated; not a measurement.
{"formula": "SrCu4Zn8", "space_group": "I4/mmm", "property": "relaxed structure and formation energy", "method": {"name": "r²SCAN", "program": "dft", "known_error": "On alloys and other crystals with few anions or none in our tests, it missed measured formation enthalpies by 0.05 eV per atom and volumes by 1.5% on average. Its competing phases and elements may have used any of our builds. Put on one zero, their energies agreed within 0.13 meV per atom in nine of ten, but about one magnetic run in fifty ended in another state."}, "notes": ["A learned potential took the relaxation's first steps, and DFT finished it. No distortion of lower symmetry was looked for, except any that an order of spins or orbitals brings, so the crystal may be unstable against one.", "The hull is built from a list of measured and predicted phases of these elements, in the same method. Most of those were relaxed by a learned potential and then loosely by DFT, which in a few left the potential's cell as it was.", "In our tests the cohesive energies of 22 transition metals missed by 0.4 eV per atom on average, and a compound carries its elements' errors in proportion.", "The states at the Fermi level are averaged over about 0.1 eV.", "A label such as Zn1 counts that element's sites, in the structure's order.", "The formation energy is relative to fcc Sr (ferromagnetic in r²SCAN, unlike the real metal; the moments lower that metal by about 8 meV per Sr atom), fcc Cu and hcp Zn.", "Our list of phases has no other structure of this formula, so none was compared."], "values": {"formation_energy_eV_per_atom": -0.14, "energy_above_hull_meV_per_atom": 50, "cohesive_energy_eV_per_atom": 2.38, "band_gap_eV": 0.0, "states_at_fermi_level_per_eV_per_atom": 0.4, "unenhanced_sommerfeld_coefficient_mJ_per_K2_per_mol_of_atoms": 0.94, "density_g_per_cm3": 7.42, "volume_Å3_per_atom": 14.88, "magnetic_order": "none", "dimensions_of_bonding": 3, "is_polar": false, "nearest_neighbours_Å": {"Cu–Cu": 2.45, "Cu–Zn": 2.54, "Zn–Zn": 2.61, "Sr–Zn": 3.13}, "neighbours": {"Sr": "12 Zn (4 at 3.13 and 8 at 3.20 Å) and 8 Cu at 3.37 Å", "Cu": "2 Cu at 2.45 Å, 8 Zn (4 at 2.54 and 4 at 2.70 Å) and 2 Sr at 3.37 Å [icosahedron]", "Zn1": "9 Zn (5 at 2.61 to 2.72 and 4 at 3.07 Å), 4 Cu at 2.70 Å and 1 Sr at 3.13 Å", "Zn2": "4 Cu at 2.54 Å, 6 Zn (2 at 2.68, 2 at 2.72 and 2 at 2.91 Å) and 2 Sr at 3.20 Å [distorted icosahedron]"}, "lowest_mixture_of_other_formulas": [{"formula": "SrCu4Zn9", "space_group": "I4/mcm", "share_of_atoms": 0.875, "formation_energy_eV_per_atom": -0.194, "structure_is_by_analogy": true}, {"formula": "SrCu2Zn3", "space_group": "Cmcm", "share_of_atoms": 0.086, "formation_energy_eV_per_atom": -0.209, "structure_is_from": "Alexandria"}, {"formula": "Cu3Zn", "space_group": "Pm-3m", "share_of_atoms": 0.038, "formation_energy_eV_per_atom": -0.076, "structure_is_by_analogy": true}], "energy_above_that_mixture_meV_per_atom": 50}, "structure": {"cell": {"a": 8.876, "c": 4.91}, "sites": [["Sr", "2a", 0, 0, 0], ["Cu", "8f", 0.25, 0.25, 0.25], ["Zn", "8i", 0.3528, 0, 0], ["Zn", "8j", 0.2681, 0.5, 0]], "relaxed_in": "r²SCAN", "before_relaxation": {"source": "a calculated one from the Alexandria database", "space_group": "I4/mmm", "cell": {"a": 9.022, "c": 4.972}, "sites": [["Sr", "2a", 0, 0, 0], ["Cu", "8f", 0.25, 0.25, 0.25], ["Zn", "8i", 0.3525, 0, 0], ["Zn", "8j", 0.27, 0.5, 0]]}}, "notes_on_the_results": {"notes": ["The relaxed crystal is itself among the listed phases, one from Alexandria.", "No lower state came from starting with parallel spins."]}, "run_times": {"relaxation_and_ground_state": ["The learned potential PET-MAD, first guess at the structure, which DFT may not use (13 atoms): 12 s on 4 vCPUs (Intel Xeon).", "r²SCAN single point, 5 runs (13 atoms): from 10 s (160 k-points, light settings) to 26 s (500 k-points) on 4 vCPUs (AMD EPYC), summing to 87 s.", "r²SCAN relaxation (13 atoms, 180 k-points, 5 steps): 11 s on 16 vCPUs (AMD EPYC).", "r²SCAN single point with band energies (13 atoms, 256 k-points, bands at 140 k-points): 13 s on 16 vCPUs (AMD EPYC).", "Together these used 13 vCPU-minutes."]}}